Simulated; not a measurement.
{"formula": "MgTaPd14", "space_group": "P4/mmm", "property": "plasma frequency and Fermi velocity", "method": {"name": "r²SCAN", "program": "The DFT code and BoltzTraP2 26.3.1", "known_error": "In our tests on 28 metals, its plasma frequencies missed the measured ones by 13% in the median and were mostly too high, most of all in the magnets Fe and FeSn, at 1.7 and 2.6 times the measured."}, "notes": ["BoltzTraP2 interpolated the bands from 10115 irreducible k-points. The sums over the Fermi surface are at 300 K, without spin–orbit coupling. The plasma frequency is Drude's, unscreened. All electrons are taken to have one mean free path λ, which isn't calculated. Correlations that make electrons heavier are left out."], "structure": {"cell": {"a": 5.565, "c": 7.783}, "sites": [["Mg", "1a", 0, 0, 0], ["Ta", "1c", 0.5, 0.5, 0], ["Pd", "1b", 0, 0, 0.5], ["Pd", "1d", 0.5, 0.5, 0.5], ["Pd", "2e", 0, 0.5, 0.5], ["Pd", "2f", 0, 0.5, 0], ["Pd", "8r", 0.2529, 0.2529, 0.2451]], "relaxed_in": "r²SCAN", "starting_structure": "a calculated one from the Alexandria database"}, "values": {"plasma_frequency_eV": 3.98, "rms_fermi_velocity_1e5_m_per_s": 3.31, "resistivity_times_mean_free_path_1e-16_ohm_m2": 12.7, "lowest_plasma_frequency_eV": 3.66, "highest_plasma_frequency_eV": 4.13, "resistivity_times_mean_free_path_along_best_axis_1e-16_ohm_m2": 12.1, "resistivity_times_mean_free_path_along_worst_axis_1e-16_ohm_m2": 14.2}, "ground_state": {"method": "r²SCAN", "program": "dft", "energy_above_hull_meV_per_atom": 29, "magnetic_order": "none"}, "notes_on_the_results": {"notes": ["The plasma frequency is 4.13 eV in the ab plane and 3.66 along c, with a root mean square of 3.98. On their own k-mesh, these sums have 0.83 states per eV and atom at the Fermi level.", "The resistivity times λ is 12.1 × 10⁻¹⁶ Ω m² in the ab plane and 14.2 along c, with a harmonic mean of 12.7."]}, "run_times": {"this_property": ["r²SCAN single point with band energies, 40 runs (16 atoms, 245 k-points): from 7 s (bands at 40 k-points) to 81 s (bands at 532 k-points) on 16 vCPUs, summing to 30 min.", "BoltzTraP2, band interpolation and Boltzmann transport, 5 runs (16 atoms, 15 bands): from 4 s (40 irreducible k-points) to 26 s (1,404 irreducible k-points) on 4 vCPUs (AMD EPYC), summing to 55 s.", "BoltzTraP2, band interpolation and Boltzmann transport, 2 runs (16 atoms, 15 bands): 89 s (3,672 irreducible k-points) and 6.7 min (10,115 irreducible k-points) on 32 vCPUs (AMD EPYC).", "Together these used 12 vCPU-hours."]}}